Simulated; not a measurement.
{"formula": "SiC", "space_group": "F-43m", "property": "a dopant's or impurity's charge states, levels and formation energy", "of": {"defect": "Br on C's site"}, "series": ["Guests on C's site in SiC (F-43m)", "Br on C's site in different crystals"], "results": {"r²SCAN": {"method": {"name": "r²SCAN supercell at one k-point, searched from several starting structures in PBEsol, corrected for its size, and set against HSE06's band edges, with the energies of the states that are stable or nearly so from a larger supercell of 144 atoms", "program": "VASP 6.6.1 for the supercells and the alignment of the band edges, and our DFT code for the host's permittivities, gap in HSE06 and competing phases, with our own scripts for the search, the relaxations and the size correction", "known_error": "As it's run here, against 16 measured levels of s and p elements on a site (12 in Si or Ge), this method was 0.09 eV off on average, or 7% of the gap (34% at worst), where guessing mid-gap is 31% off. That passed our mark. It gave no value for 2 more. The tests of the method as it's run here weren't blind: the calculation, and our rules for which values count, were refined after results on those cases had been seen, though nothing was fitted to them. Formation energies were checked only for 8 interstitial 3d metals in Si, and were 0.43 eV (16%) from measured ones on average, and mostly too low.", "formation_energies": "They are VASP's, all lowered by 0.09 eV, which is our DFT code's difference from it on single points at a charge of +3, each with its own elements. That is because VASP's PAW files here are lighter."}, "values": {"host_band_gap_in_HSE06_eV": 2.23, "stable_charges": [3, 2, 1, 0], "further_charges_may_be_stable": true, "transition_levels": [{"charges": "+3/+2", "above_valence_band_eV": 1.42, "below_conduction_band_eV": 0.81}, {"charges": "+2/+1", "above_valence_band_eV": 1.78, "below_conduction_band_eV": 0.45}, {"charges": "+1/0", "rests_on": "a hydrogen-like model with r²SCAN's band mass", "above_valence_band_eV": 2.19, "below_conduction_band_eV": 0.04, "kind": "shallow donor"}], "formation_energy_with_fermi_level_at_valence_band_top_eV": {"+3": 2.13, "+2": 3.55, "+1": 5.33, "0": 7.51}, "formation_energy_with_fermi_level_in_mid_gap_eV": 5.47, "growth_for_these_energies": {"favours_the_defect": "most", "chemical_potentials_from_elements_at_0_K_eV": {"Br": -1.15, "C": -0.59}, "in_equilibrium_with": ["elemental Si", "solid SiBr₄ from the Materials Project"]}, "unpaired_electrons": {"+3": 0, "+2": 1, "+1": 0}, "capture_of_a_carrier": {"charge_before": 2, "captures": "hole", "zero_phonon_line_eV": 1.42, "relaxation_energy_eV": 0.12, "mean_phonon_energy_meV": 78, "huang_rhys_factor": 1.6, "classical_barrier_to_nonradiative_capture_eV": 3.44, "emission_peak_if_radiative_eV": 1.3, "emission_width_at_300_K_eV": 0.24}}, "bader_charges": {"method": "Bader's partition of r²SCAN's density in our DFT code, on VASP's structures and spins, in units of e. They are usually much smaller than formal charges.", "by_the_cell's_charge": {"+3": {"guest": -0.9, "atom_that_it_replaces": -2.89, "nearest_neighbours": [{"element": "Si", "count": 4, "mean_charge": 2.86, "in_the_perfect_crystal": 2.89}]}, "+2": {"guest": -0.86, "atom_that_it_replaces": -2.89, "nearest_neighbours": [{"element": "Si", "count": 4, "mean_charge": 2.8, "in_the_perfect_crystal": 2.89}]}, "+1": {"guest": -0.84, "atom_that_it_replaces": -2.89, "nearest_neighbours": [{"element": "Si", "count": 4, "mean_charge": 2.74, "in_the_perfect_crystal": 2.89}]}}}, "second_code": {"method": "Our DFT code repeated the stable states in r²SCAN as single points on VASP's structures and spins, with its own PAW files and its own energies of the elements. It then searched each for a lower electronic state, with the spin free and the atoms held. The structures, the band edges, any change in a larger supercell and any hydrogen-like estimate are taken from the first calculation, so those aren't checked.", "levels_above_valence_band": {"(+3/+2)": {"VASP_eV": 1.42, "dft_eV": 1.44, "difference_as_percent_of_the_gap": 1.1}, "(+2/+1)": {"VASP_eV": 1.78, "dft_eV": 1.79, "difference_as_percent_of_the_gap": 0.7}}, "formation_energy_from_the_elements_in_mid_gap": {"VASP_eV": 5.0, "dft_eV": 4.92, "difference_as_percent": -1.8}, "search_by_charge": {"+3": "It found no state more than 0.05 eV lower.", "+2": "It found no state more than 0.05 eV lower.", "+1": "It found no state more than 0.05 eV lower."}}, "g0w0": {"method": "Our DFT code ran G₀W₀ from r²SCAN, without spin–orbit coupling, on the host's own cell, with a k-mesh of 6×6×6, and on the defect's closed shells, with the supercell's 72 sites and one k-point. A closed shell's quasiparticle gives the level with the atoms held, and our own code corrects that for the cell's size, taking its charge as a point. VASP's energy of the relaxation that follows is added where an electron leaves, and subtracted where one arrives. A level that takes several electrons at once is the mean of its steps. These levels weren't converged in the cell's size or checked against measurements, and a d or f level can depend strongly on the functional from which G₀W₀ starts.", "host's_gap_eV": 2.59, "levels": {"(+3/+2)": {"r²SCAN's_level_as_percent_of_HSE06's_gap": 64, "G₀W₀'s_level_above_its_valence_band_eV": 1.43, "as_percent_of_its_gap": 55, "steps": [{"from_charge": 3, "to_charge": 2, "G₀W₀'s_level_with_the_atoms_held_eV": 1.44, "r²SCAN's_relaxation_energy_in_the_first_supercell_eV": 0.25, "change_in_a_larger_supercell_eV": 0.24}]}, "(+2/+1)": {"r²SCAN's_level_as_percent_of_HSE06's_gap": 80, "G₀W₀'s_level_above_its_valence_band_eV": 1.81, "as_percent_of_its_gap": 70, "steps": [{"from_charge": 1, "to_charge": 2, "G₀W₀'s_level_with_the_atoms_held_eV": 1.51, "r²SCAN's_relaxation_energy_in_the_first_supercell_eV": 0.14, "change_in_a_larger_supercell_eV": 0.17}]}}}}, "HSE06": {"method": {"name": "HSE06 supercell at one k-point, with the atoms relaxed from where r²SCAN left them after a search in PBEsol, and corrected for its size, with r²SCAN's changes of energy in a larger supercell of 144 atoms", "program": "Our DFT code, after the semilocal runs in VASP 6.6.1, with our own scripts for the search, the relaxations and the size correction", "known_error": "As it's run here, against 18 measured levels of s and p elements on a site (13 in Si or Ge), this method was 0.08 eV off on average, or 9% of the gap (36% at worst), and mostly too high, where guessing mid-gap is 32% off. That passed our mark. The tests of the method as it's run here weren't blind: the calculation, and our rules for which values count, were refined after results on those cases had been seen, though nothing was fitted to them."}, "values": {"host_band_gap_eV": 2.23, "stable_charges": [3, 2, 1, 0], "further_charges_may_be_stable": true, "transition_levels": [{"charges": "+3/+2", "above_valence_band_eV": 1.39, "below_conduction_band_eV": 0.84}, {"charges": "+2/+1", "above_valence_band_eV": 1.72, "below_conduction_band_eV": 0.51}, {"charges": "+1/0", "rests_on": "a hydrogen-like model with r²SCAN's band mass", "above_valence_band_eV": 2.19, "below_conduction_band_eV": 0.04, "kind": "shallow donor"}], "capture_of_a_carrier": {"charge_before": 2, "captures": "hole", "zero_phonon_line_eV": 1.39, "relaxation_energy_eV": 0.12, "mean_phonon_energy_meV": null, "huang_rhys_factor": null, "classical_barrier_to_nonradiative_capture_eV": null, "emission_peak_if_radiative_eV": 1.26, "emission_width_at_300_K_eV": 0.19}}}, "DD-RSH-CAM": {"method": {"name": "DD-RSH-CAM supercell at one k-point, with the atoms relaxed from where r²SCAN left them after a search in PBEsol, and corrected for its size, with r²SCAN's changes of energy in a larger supercell of 144 atoms", "program": "Our DFT code, after the semilocal runs in VASP 6.6.1, with our own scripts for the search, the relaxations and the size correction", "known_error": "As it's run here, against 16 measured levels of s and p elements on a site (13 in Si or Ge), this method was 0.10 eV off on average, or 10% of the gap (42% at worst), and mostly too high, where guessing mid-gap is 31% off. That passed our mark. It gave no value for 2 more. The tests of the method as it's run here weren't blind: the calculation, and our rules for which values count, were refined after results on those cases had been seen, though nothing was fitted to them."}, "values": {"host_band_gap_eV": 2.44, "stable_charges": [3, 2, 1, 0], "further_charges_may_be_stable": true, "transition_levels": [{"charges": "+3/+2", "above_valence_band_eV": 1.48, "below_conduction_band_eV": 0.96}, {"charges": "+2/+1", "above_valence_band_eV": 1.81, "below_conduction_band_eV": 0.64}, {"charges": "+1/0", "rests_on": "a hydrogen-like model with r²SCAN's band mass", "above_valence_band_eV": 2.4, "below_conduction_band_eV": 0.04, "kind": "shallow donor"}], "capture_of_a_carrier": {"charge_before": 2, "captures": "hole", "zero_phonon_line_eV": 1.48, "relaxation_energy_eV": 0.12, "mean_phonon_energy_meV": null, "huang_rhys_factor": null, "classical_barrier_to_nonradiative_capture_eV": null, "emission_peak_if_radiative_eV": 1.36, "emission_width_at_300_K_eV": 0.19}}}}, "agreement": "The functionals r²SCAN, HSE06 and DD-RSH-CAM agree that this defect can turn positive (a donor level), and that it is stable at a charge of +3, +2, +1 and 0. A level counts here however deep it is, and needn't dope the crystal. Further charges may be stable in each. Of the levels that can be compared, (+2/+1) differs most: r²SCAN, HSE06 and DD-RSH-CAM put it 80%, 77% and 74% of the way up their gaps, and differ by 6% of the gap. These results aren't independent: the hybrids start from r²SCAN's structures and spins, or from each other's, and try no other charge, and r²SCAN takes HSE06's band edges.", "formation_energy_from_the_elements_in_mid_gap": {"about": "The guest comes from its element at 0 K, and any atom that it replaces returns to its own, so no compound limits their chemical potentials. The Fermi level is in the middle of HSE06's gap, and each method has its own lowest charge there. The elements have r²SCAN's structures and magnetic orders in each method, but for weak moments and moves worth under 0.05 eV, and any change that r²SCAN found in a larger supercell is added in each. Unless it's noted otherwise, the r²SCAN and rev-vdW-DF2 values are VASP's, shifted by our DFT code's difference from it on single points in r²SCAN. The HSE06 value comes from the same code and supercells as its levels, with no dispersion forces. The rev-vdW-DF2 value comes from single points in VASP on r²SCAN's structures and spins, at each charge within 0.5 eV of the lowest in r²SCAN. HSE06's and rev-vdW-DF2's formation energies haven't been checked against measurements.", "r²SCAN": {"program": "VASP, shifted towards our DFT code", "charge": 3, "energy_eV": 4.92}, "HSE06": {"program": "our DFT code", "charge": 3, "energy_eV": 4.92, "by_charge_with_fermi_level_at_valence_band_top_eV": {"+3": 1.58, "+2": 2.97, "+1": 4.68}}, "rev-vdW-DF2": {"program": "VASP, shifted towards our DFT code", "charge": 3, "energy_eV": 4.95}, "agreement": {"on_the_sign": "they agree", "spread_eV": 0.03, "spread_as_percent_of_the_mean_size": 1}}, "explaining_quantities": {"about": "These are for the first supercell, and the charges that came out stable, except those whose energy is only an estimate. Each functional relaxes from the last one's structure, and stops once it's predicted to gain under 8 meV more (16 in r²SCAN, after its first step), so distances may be a few hundredths of an Å off its own minimum, or still the last one's. One k-point can split bonds that should be equal, by as much as 6% for a soft centre in a narrow gap, and so a splitting of that size doesn't show a real distortion. A guest's move off its site may be false too. Orbitals are Kohn–Sham ones at the supercell's one k-point, which misses the band edges, and count from that functional's own valence-band top with no correction for the cell's charge, so they aren't transition levels. The nearest atoms needn't all be bonded.", "host_band_edges_on_r²SCAN's_structure_with_the_mean_potentials_aligned": {"r²SCAN": {"valence_band_top_eV": 0.0, "conduction_band_bottom_eV": 1.72}, "HSE06": {"valence_band_top_eV": -0.49, "conduction_band_bottom_eV": 1.74}}, "host_static_permittivity_in_r²SCAN_principal_values": [9.9, 9.9, 9.9], "r²SCAN": {"moments_and_shares": "within VASP's atomic spheres", "nearest_atoms_of_the_replaced_atom_Å": {"Si": [1.89, 1.89, 1.89, 1.89]}, "by_charge": {"+3": {"nearest_atoms_Å": {"Si": [2.31, 2.31, 2.31, 2.31]}, "guest_off_its_site_Å": 0.0, "largest_move_of_a_host_atom_Å": 0.43, "the_cell's_moment_μB": 0, "highest_filled_orbital": {"eV": -0.33, "percent_on_the_guest": 1}, "lowest_empty_orbital": {"eV": 1.7, "percent_on_the_guest": 5}}, "+2": {"no_atom_moved_in_this_functional": true, "nearest_atoms_Å": {"Si": [2.35, 2.35, 2.35, 2.37]}, "guest_off_its_site_Å": 0.01, "largest_move_of_a_host_atom_Å": 0.49, "the_cell's_moment_μB": 1, "moment_on_the_guest_μB": 0.01, "highest_filled_orbital": {"eV": 1.39, "percent_on_the_guest": 4}, "lowest_empty_orbital": {"eV": 1.74, "percent_on_the_guest": 4}}, "+1": {"no_atom_moved_in_this_functional": true, "nearest_atoms_Å": {"Si": [2.37, 2.38, 2.38, 2.4]}, "guest_off_its_site_Å": 0.02, "largest_move_of_a_host_atom_Å": 0.54, "the_cell's_moment_μB": 0, "highest_filled_orbital": {"eV": 1.49, "percent_on_the_guest": 4}, "lowest_empty_orbital": {"eV": 2.53, "percent_on_the_guest": 3}}}}, "HSE06": {"moments_and_shares": "Hirshfeld's and Voronoi's, in our DFT code", "nearest_atoms_of_the_replaced_atom_Å": {"Si": [1.89, 1.89, 1.89, 1.89]}, "by_charge": {"+3": {"nearest_atoms_Å": {"Si": [2.32, 2.32, 2.33, 2.32]}, "guest_off_its_site_Å": 0.0, "largest_move_of_a_host_atom_Å": 0.44, "the_cell's_moment_μB": 0, "highest_filled_orbital": {"eV": -0.33, "percent_on_the_guest": 1}, "lowest_empty_orbital": {"eV": 2.22, "percent_on_the_guest": 2}}, "+2": {"nearest_atoms_Å": {"Si": [2.34, 2.34, 2.34, 2.36]}, "guest_off_its_site_Å": 0.01, "largest_move_of_a_host_atom_Å": 0.49, "the_cell's_moment_μB": 1, "moment_on_the_guest_μB": 0.02, "highest_filled_orbital": {"eV": 1.75, "percent_on_the_guest": 2}, "lowest_empty_orbital": {"eV": 2.31, "percent_on_the_guest": 2}}, "+1": {"nearest_atoms_Å": {"Si": [2.36, 2.36, 2.37, 2.41]}, "guest_off_its_site_Å": 0.02, "largest_move_of_a_host_atom_Å": 0.54, "the_cell's_moment_μB": 0, "highest_filled_orbital": {"eV": 1.82, "percent_on_the_guest": 2}, "lowest_empty_orbital": {"eV": 3.06, "percent_on_the_guest": 2}}}}, "DD-RSH-CAM": {"moments_and_shares": "Hirshfeld's and Voronoi's, in our DFT code", "nearest_atoms_of_the_replaced_atom_Å": {"Si": [1.89, 1.89, 1.89, 1.89]}, "by_charge": {"+3": {"nearest_atoms_Å": {"Si": [2.32, 2.32, 2.32, 2.32]}, "guest_off_its_site_Å": 0.0, "largest_move_of_a_host_atom_Å": 0.44, "the_cell's_moment_μB": 0, "highest_filled_orbital": {"eV": -0.34, "percent_on_the_guest": 1}, "lowest_empty_orbital": {"eV": 2.47, "percent_on_the_guest": 2}}, "+2": {"nearest_atoms_Å": {"Si": [2.34, 2.34, 2.34, 2.36]}, "guest_off_its_site_Å": 0.01, "largest_move_of_a_host_atom_Å": 0.48, "the_cell's_moment_μB": 1, "moment_on_the_guest_μB": 0.02, "highest_filled_orbital": {"eV": 1.69, "percent_on_the_guest": 2}, "lowest_empty_orbital": {"eV": 2.55, "percent_on_the_guest": 2}}, "+1": {"nearest_atoms_Å": {"Si": [2.36, 2.36, 2.36, 2.41]}, "guest_off_its_site_Å": 0.01, "largest_move_of_a_host_atom_Å": 0.53, "the_cell's_moment_μB": 0, "highest_filled_orbital": {"eV": 1.76, "percent_on_the_guest": 2}, "lowest_empty_orbital": {"eV": 3.29, "percent_on_the_guest": 2}}}}}, "structure": {"host": {"relaxed_in": "r²SCAN", "relaxed_by": "our DFT code", "cell": {"a": 4.357}, "sites": [["Si", "4a", 0, 0, 0], ["C", "4c", 0.25, 0.25, 0.25]], "starting_structure": "a measured one from the Crystallography Open Database"}, "defect_in_r²SCAN": {"supercell_vectors_Å": [[0.0, -4.357, 8.713], [8.713, 0.0, 4.357], [-4.357, 8.713, 0.0]], "the_16_nearest_atoms_from_the_guest_by_charge_Å": {"+3": [["Si", -1.34, -1.33, -1.33], ["Si", -1.33, 1.34, 1.33], ["Si", 1.33, 1.33, -1.33], ["Si", 1.34, -1.34, 1.34], ["C", 0.0, 2.21, 2.2], ["C", -2.21, -2.2, 0.0], ["C", 2.2, 0.0, -2.21], ["C", -2.2, 0.0, 2.21], ["C", 2.21, 2.2, 0.0], ["C", 0.0, -2.21, -2.2], ["C", 2.21, 0.0, 2.21], ["C", -2.21, 2.21, 0.0], ["C", 0.0, 2.21, -2.21], ["C", 0.0, -2.21, 2.21], ["C", -2.21, 0.0, -2.21], ["C", 2.21, -2.21, 0.0]], "+2": [["Si", 1.34, 1.37, -1.36], ["Si", -1.36, 1.37, 1.35], ["Si", -1.37, -1.35, -1.36], ["Si", 1.37, -1.36, 1.37], ["C", 2.2, -2.21, -0.02], ["C", 2.2, 0.0, -2.21], ["C", -0.02, -2.2, 2.21], ["C", -2.22, -2.2, 0.01], ["C", 2.21, 0.02, 2.21], ["C", 0.0, -2.21, -2.21], ["C", -2.21, 0.01, 2.21], ["C", 0.01, 2.22, 2.2], ["C", 2.21, 2.21, 0.0], ["C", -2.22, 0.02, -2.22], ["C", -2.22, 2.22, -0.02], ["C", -0.02, 2.22, -2.22]], "+1": [["Si", 1.34, 1.38, -1.38], ["Si", -1.39, -1.35, -1.38], ["Si", -1.37, 1.4, 1.36], ["Si", 1.39, -1.38, 1.39], ["C", 2.2, -2.2, -0.03], ["C", -0.03, -2.2, 2.21], ["C", 2.21, 0.03, 2.2], ["C", 2.19, 0.0, -2.22], ["C", -2.22, -2.19, 0.01], ["C", -2.21, 0.01, 2.2], ["C", 0.0, -2.2, -2.22], ["C", 0.01, 2.23, 2.2], ["C", 2.21, 2.22, -0.01], ["C", -2.23, 0.03, -2.22], ["C", -2.23, 2.23, -0.03], ["C", -0.03, 2.23, -2.23]]}}}, "notes": {"on all the methods": ["Charges from +3 to +1 were calculated, in a supercell of 72 atoms whose images lie 9.7 Å apart. There, at one mean-value k-point, away from Γ, VASP relaxed 21 defect structures with PBEsol, and then, with r²SCAN, the best at each charge that the defect held. A relaxation stops, often at its first step in the second functional, once it is predicted to gain under 4 meV more in the first or 8 meV in the second (16 after its first step), and that gain is counted. One that runs out of steps may have up to 50 meV left. The size correction (after Kumagai and Oba) uses a static permittivity of 9.9. Of the structures in PBEsol, 12 began from random distortions, at charges of +3, +2 and +1. Where PBEsol left other forms near the best there, the lowest few were relaxed in r²SCAN too. That stage found no clearly lower state that is counted.", "No run was made at a charge of 0, so a deeper state there isn't ruled out. No run was made at a negative charge, since the search stops where PBEsol shows no level of the defect's own for more electrons, so such a state isn't ruled out.", "Only the nearest neighbours are listed, so longer bonds may be left out.", "Every value leaves out spin–orbit coupling, which in r²SCAN hardly changes the host's gap.", "The host was relaxed with its symmetry kept. On a coarser k-mesh that both codes took, VASP's gap with the supercell's PAW files differs from our DFT code's in HSE06 by +0.004 eV (+0.2%), and in DD-RSH-CAM by +0.025 eV (+1.0%).", "DD-RSH-CAM's share of exact exchange comes from the electronic permittivity in r²SCAN, and wasn't made self-consistent. Fitted to the screening in the random-phase approximation on r²SCAN's bands, its inverse range is 1.45 Å⁻¹.", "The search can still miss a lower structure. In 91 settled defects of a random sample, twelve further random starting structures at each charge that they held lowered the least energy at some Fermi level by over 0.1 eV in 11, in r²SCAN's first supercell. The median of those falls was 0.4 eV (17% of the gap), and the largest 1.9 eV. Counting unstable charges too, 27 of 424 states fell by over 0.1 eV. This record's values include no such further random structures.", "To scale any error here, 0.1 eV is 4.5% of this crystal's gap in HSE06. The tests and other runs of ours that the methods' notes cite mostly used earlier builds of the programs."], "on r²SCAN": ["Aligned by the mean electrostatic potential, HSE06's valence-band top lies 0.49 eV below r²SCAN's, and its conduction-band bottom 0.01 eV above r²SCAN's, whose gap is 1.72 eV with the supercell's settings. Unless it is said below, a deep level stays put while those edges move, so its depth changes by that edge's shift.", "With r²SCAN, VASP also relaxed the states that are stable or nearly so in a larger supercell, of 144 atoms whose images lie 12.7 Å apart, and corrected them likewise. That changed their energies by −0.13 eV at +3, +0.10 eV at +2 and +0.27 eV at +1. The results include those changes, while the structures are the first cell's. Any other charge takes the change of the nearest one that was repeated. Counting from the valence-band top, the first cell alone gave (+3/+2) at 1.18 eV; (+2/+1) at 1.61 eV; (+1/0) shallow, about 0.041 eV from the conduction-band bottom by a hydrogen-like model. A still larger cell might move (+3/+2), (+2/+1) and the formation energy by up to as much again, either way.", "The level (+1/0) is shallow: no supercell had that charge, and a hydrogen-like model with a calculated band mass of 0.29 free-electron masses binds it by roughly 0.041 eV.", "At a charge of +3, it has 4 Si at 2.31 Å, where C had 4 Si at 1.89 Å. At a charge of +2, with one unpaired electron and 43% of the atoms' spin on four Si, it has 4 Si at 2.36 Å, where C had 4 Si at 1.89 Å. At a charge of +1, it has 4 Si at 2.37 to 2.40 Å, where C had 4 Si at 1.89 Å.", "At a charge of +2 the defect can capture a hole from the valence-band top, which frees 1.42 eV. The atoms then move, by 0.5 amu^½ Å in mass-weighted distance, and give 0.12 eV to phonons, so the emission peaks at 1.30 eV. That relaxation includes its change of −0.01 eV from the first supercell to the larger one in r²SCAN, since that cell changed the two charges' energies unequally. Of the first supercell's 0.13 eV, 0.03 eV is the correction for the cell's size, mostly for the ions' polarisation beyond it. The motion and its forces are only those within the cell. By the forces that set off that motion, the phonons' mean energy is 78 meV, and so the Huang–Rhys factor is 1.6. That makes the band 0.23 eV wide at half its height in the cold, and 0.24 eV at 300 K. The two states' parabolas cross 3.4 eV up, which is the classical barrier to capture without light. Any error in HSE06's gap passes into these energies. Stiff modes rule the phonons' mean energy, so the Huang–Rhys factor is a lower bound. In our tests of an earlier version of this method in GaN, emission peaks were 0.15 to 0.9 eV too low, or 4 to 26% of its gap.", "Br₂ is taken as no richer than at 1000 K and 1 bar, and all else is at 0 K.", "The supercell's shape and volume were held, and the strain around this Br reaches its images, so the formation energies may be too high or too low.", "The size correction reaches 2.4 eV in the first supercell, so the energy at a charge of +3 is less sure.", "The chemical potentials rest on energies at 0 K in r²SCAN, by our DFT code, of the elements, the host and any competing phases, each relaxed within its symmetry and searched for lower magnetic states in small cells. Those phases were picked from lists of known and predicted crystals by earlier calculations and learned potentials' estimates, so one may have been missed. Unmeasured cells that seem to be only the host with a little of the guest weren't counted.", "The potentials depend on a compound that is made of molecules, and is counted as a solid at 0 K. If it's a gas in a real growth, the defect's cost could differ by an eV or more."], "on HSE06": ["Our DFT code then relaxed the perfect cell and three of the defect's structures in HSE06, on the same lattice. The perfect cell's atoms hardly moved. The valence-band top is the perfect cell's highest level, moved by HSE06's step from its k-point to the true top, and the gap of 2.2 eV is HSE06's by our DFT code.", "At each structure's end our DFT code searched for a lower electronic state, with the net spin free. The atoms were held in that search, so it can miss a state that is lower only once they have moved. For the states that count it found none more than 0.03 eV lower.", "With r²SCAN, VASP also relaxed the states that are stable or nearly so in a larger supercell, of 144 atoms whose images lie 12.7 Å apart, and corrected them likewise. That changed their energies by −0.13 eV at +3, +0.10 eV at +2 and +0.27 eV at +1. HSE06 wasn't run in that cell, and its energies at those charges are given the same changes. A still larger cell might move a level by up to as much again, either way. Any other charge takes the change of the nearest one that was repeated.", "As the Fermi level rises through the gap, the defect's charge goes from +3 to +2, then +1, then 0. (+3/+2) lies 1.39 eV above the valence-band top and 0.84 eV below the conduction-band bottom. (+2/+1) lies 1.72 eV above the valence-band top and 0.51 eV below the conduction-band bottom. (+1/0) is shallow: no supercell had that charge, and a hydrogen-like model with a calculated band mass of 0.29 free-electron masses binds it by roughly 0.041 eV. No negative state was found to be stable in the gap.", "Counting from the valence-band top, the study from r²SCAN's energies, in the same gap, has (+3/+2) at 1.42 eV; (+2/+1) at 1.78 eV; (+1/0) shallow, about 0.041 eV from the conduction-band bottom by a hydrogen-like model.", "At a charge of +3, it has 4 Si at 2.32 Å, where C had 4 Si at 1.89 Å. At a charge of +2, with one unpaired electron, it has 4 Si at 2.35 Å, where C had 4 Si at 1.89 Å. At a charge of +1, it has 4 Si at 2.36 to 2.41 Å, where C had 4 Si at 1.89 Å.", "The defect's own relaxation in HSE06 gained 0.01 eV at +3, 0.00 eV at +2 and 0.01 eV at +1.", "At a charge of +2 the defect can capture a hole from the valence-band top, which frees 1.39 eV. The atoms then move, by 0.4 amu^½ Å in mass-weighted distance, and give 0.12 eV to phonons, so the emission peaks at 1.26 eV. Of that relaxation, 0.06 eV is the correction for the cell's size, mostly for the ions' polarisation beyond it. The motion and its forces are only those within the cell. They relax too little within the cell for the phonons' energy to be told from noise, but by a classical estimate the band is 0.19 eV wide at half its height at 300 K. As it came, that energy is 77 meV, for a Huang–Rhys factor of 1.6, which is only for information. The two states' parabolas cross 3.2 eV up, which is the classical barrier to capture without light. Any error in HSE06's gap passes into these energies. With so little relaxation the barrier can't be told from noise either. This hybrid's light, as it's calculated here, wasn't checked against measurement.", "A shallow level's depth isn't the hybrid's own, since the model takes the mass and permittivity that the study in r²SCAN used."], "on DD-RSH-CAM": ["Our DFT code then relaxed the perfect cell and three of the defect's structures in DD-RSH-CAM, on the same lattice. The perfect cell's atoms hardly moved. The valence-band top is the perfect cell's highest level, moved by DD-RSH-CAM's step from its k-point to the true top, and the gap of 2.4 eV is DD-RSH-CAM's by our DFT code. DD-RSH-CAM's share of exact exchange falls from 100% at short range to 15% at long range, which is the inverse of the crystal's electronic permittivity, and is half way between at 0.3 Å.", "At each structure's end our DFT code searched for a lower electronic state, with the net spin free. The atoms were held in that search, so it can miss a state that is lower only once they have moved. For the states that count it found none more than 0.03 eV lower.", "With r²SCAN, VASP also relaxed the states that are stable or nearly so in a larger supercell, of 144 atoms whose images lie 12.7 Å apart, and corrected them likewise. That changed their energies by −0.13 eV at +3, +0.10 eV at +2 and +0.27 eV at +1. DD-RSH-CAM wasn't run in that cell, and its energies at those charges are given the same changes. A still larger cell might move a level by up to as much again, either way. Any other charge takes the change of the nearest one that was repeated.", "As the Fermi level rises through the gap, the defect's charge goes from +3 to +2, then +1, then 0. (+3/+2) lies 1.48 eV above the valence-band top and 0.96 eV below the conduction-band bottom. (+2/+1) lies 1.81 eV above the valence-band top and 0.64 eV below the conduction-band bottom. (+1/0) is shallow: no supercell had that charge, and a hydrogen-like model with a calculated band mass of 0.29 free-electron masses binds it by roughly 0.041 eV. No negative state was found to be stable in the gap.", "Counting from the valence-band top, the study from r²SCAN's energies, in HSE06's gap of 2.2 eV, has (+3/+2) at 1.42 eV; (+2/+1) at 1.78 eV; (+1/0) shallow, about 0.041 eV from the conduction-band bottom by a hydrogen-like model. That puts (+3/+2) 0.81 eV and (+2/+1) 0.45 eV below HSE06's conduction-band bottom.", "At a charge of +3, it has 4 Si at 2.32 Å, where C had 4 Si at 1.89 Å. At a charge of +2, with one unpaired electron, it has 4 Si at 2.34 Å, where C had 4 Si at 1.89 Å. At a charge of +1, it has 4 Si at 2.36 to 2.41 Å, where C had 4 Si at 1.89 Å.", "The defect's own relaxation in DD-RSH-CAM gained 0.01 eV at +3, 0.00 eV at +2 and 0.00 eV at +1.", "At a charge of +2 the defect can capture a hole from the valence-band top, which frees 1.48 eV. The atoms then move, by 0.3 amu^½ Å in mass-weighted distance, and give 0.12 eV to phonons, so the emission peaks at 1.36 eV. Of that relaxation, 0.06 eV is the correction for the cell's size, mostly for the ions' polarisation beyond it. The motion and its forces are only those within the cell. They relax too little within the cell for the phonons' energy to be told from noise, but by a classical estimate the band is 0.19 eV wide at half its height at 300 K. As it came, that energy is 79 meV, for a Huang–Rhys factor of 1.5, which is only for information. The two states' parabolas cross 3.8 eV up, which is the classical barrier to capture without light. Any error in DD-RSH-CAM's gap passes into these energies. With so little relaxation the barrier can't be told from noise either. This hybrid's light, as it's calculated here, wasn't checked against measurement.", "A shallow level's depth isn't the hybrid's own, since the model takes the mass and permittivity that the study in r²SCAN used."]}, "run_times": ["HSE06 single point, with a search for lower states, in our DFT code (72 atoms): 85 s on 8 vCPUs (AMD EPYC).", "HSE06 relaxation, with a search for lower states, in our DFT code (72 atoms): 34 s on 8 vCPUs (AMD EPYC).", "HSE06 band edges of the host in our DFT code (2 atoms): 5 s on 16 vCPUs (AMD EPYC).", "HSE06 relaxation, with a search for lower states, in our DFT code, 3 runs (72 atoms): 10 to 16 s each on one H200.", "DD-RSH-CAM single point, with a search for lower states, in our DFT code (72 atoms): 107 s on 8 vCPUs (AMD EPYC).", "DD-RSH-CAM relaxation, with a search for lower states, in our DFT code (72 atoms): 48 s on 8 vCPUs (AMD EPYC).", "DD-RSH-CAM band edges of the host in our DFT code (2 atoms): 7 s on 16 vCPUs (AMD EPYC).", "DD-RSH-CAM relaxation, with a search for lower states, in our DFT code, 3 runs (72 atoms): 16 to 23 s each on one H200.", "HSE06 single point, with a search for lower states, in our DFT code (72 atoms): 12 s on one H200.", "DD-RSH-CAM single point, with a search for lower states, in our DFT code (72 atoms): 10 s on one H200.", "HSE06 single point of a reference in our DFT code, 2 runs (4 atoms): 16 to 22 s each on 8 vCPUs (AMD EPYC, Intel Xeon).", "r²SCAN single point, with a search for lower states, in our DFT code, 4 runs (72 atoms): 36 to 101 s each on 8 vCPUs (AMD EPYC, Intel Xeon).", "r²SCAN single point of a reference in our DFT code, 2 runs (4 atoms): 4 to 5 s each on 8 vCPUs (AMD EPYC, Intel Xeon).", "G₀W₀ of the host in our DFT code (2 atoms): 5 s on 16 vCPUs (AMD EPYC).", "G₀W₀ of a doped supercell in our DFT code, 2 runs (72 atoms): 37 to 50 s each on 16 vCPUs (Intel Xeon)."]}